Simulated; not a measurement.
{"material": "amorphous Ga₀.₆Pr₀.₄O₀.₉₁N₀.₃₉ on GaN", "family": "amorphous insulators on GaN and silicon carbide", "design": {"channel": "GaN", "host": "Ga", "guest": "Pr", "share": 0.4, "nitrogen": 0.3}, "what": "one cell of amorphous Ga₀.₆Pr₀.₄O₀.₉₁N₀.₃₉", "formula": "Ga30Pr20N20O45", "method": "Quenched from the melt with the learned potential PET-MAD, which also gave the vibrations, and relaxed with its cell in r²SCAN (our DFT code). The gap with vibrations is from one snapshot, so its difference from the gap at rest is noisy. A gap is at Γ. It passes over one filled level for every 20 anions, and up to as many empty ones that are spread over fewer than ten atoms. The optical permittivity is from r²SCAN in VASP.", "check_against_measurements": {"summary": "Barriers for holes were compared with 18 photoemission values from three groups, mostly of simple oxides on GaN. A change of insulator within one group's values was 0.63 eV off, against 1.03 eV for predicting no change, but among the metal oxides alone it was hardly better than predicting no change. Barriers for electrons failed the same check (1.6 eV off, no better than no change), and oxynitrides, the interface's own dipole and the other properties are unchecked.", "properties": {"barrier for holes": {"bar": "missed, with an error in a change of 0.63 eV, where 0.5 was allowed and predicting no change gives 1.03", "least_change_taken_as_resolved": "0.65 eV"}}, "failed": {"barrier for electrons": "an error in a change of 1.63 eV, against a bar of 0.50 and 1.60 for predicting no change"}}, "known_limit": "Against 12 measured cases on GaN and SiC, ten of this method's conduction edges were within about 0.8 eV, as often high as low. MgO's was about 3 eV too low, and that of an oxide of Al and Ti 1.5 eV too high. So a change in the barrier for electrons between insulators was no better than predicting none. Where our DFT code holds a lanthanide's 4f shell in the core, it uses pslibrary's PAW files with an added f projector. That projector was set by agreement with VASP, so a repeat in VASP isn't wholly independent.", "caveats": ["The learned potential treated Pr as La. DFT has Pr with its 4f shell in the core, so the edges leave out any 4f levels.", "By our own rule, a cell is partly crystallised if its cations' strongest Bragg peak is over half a perfect crystal's. Glassy ones have 0.15 to 0.4 of it, and some lie between.", "The hybrid's gaps of these glasses can miss those of real films by about 2 eV either way. Silica's is 9.9 eV against a measured 8.9 (Afanas'ev and Stesmans, 2000), and MgO's barriers on GaN are 2.3 eV for holes and 0.1 for electrons, against a measured 1.2 and 2.8 (Supardan and colleagues, 2019)."], "quench_ps": 15.0, "partly_crystallised": false, "density_g_cm3": 5.752, "optical_permittivity_zz": 4.338, "gap_ev": {"r2scan": 2.431, "hse06": 3.257, "dielectric_dependent_pbe0": 3.83, "dielectric_dependent_pbe0_with_vibrations": 3.928}, "cations": {"Ga": {"anions_around": 3.9, "median_bond_angstrom": 1.898}, "Pr": {"anions_around": 6.65, "median_bond_angstrom": 2.477}}, "largest_force_left_ev_angstrom": 0.027, "structure_from_learned_potential": {"lattice_angstrom": [[12.038, 0.0, 0.0], [0.0, 12.038, 0.0], [0.0, 0.0, 12.038]], "sites_fractional": [["Ga", 0.6326, 0.9588, 0.6322], ["O", 0.5732, 0.9803, 0.9579], ["O", 0.0632, 0.7402, 0.9927], ["O", 0.2499, 0.8455, 0.8832], ["N", 0.433, 0.4728, 0.7982], ["O", 0.4559, 0.7203, 0.9088], ["Ga", 0.8603, 0.9803, 0.1896], ["Ga", 0.9292, 0.0052, 0.919], ["N", 0.6004, 0.8498, 0.737], ["Pr", 0.9193, 0.8727, 0.4348], ["N", 0.6132, 0.5228, 0.9865], ["O", 0.1576, 0.5163, 0.0928], ["Pr", 0.346, 0.4664, 0.2113], ["Pr", 0.3929, 0.2026, 0.0324], ["Pr", 0.7247, 0.8319, 0.897], ["O", 0.7605, 0.9681, 0.5456], ["O", 0.8182, 0.6576, 0.8852], ["Pr", 0.2696, 0.7146, 0.0608], ["Pr", 0.8632, 0.0793, 0.685], ["O", 0.802, 0.1218, 0.1871], ["Ga", 0.7138, 0.5483, 0.8645], ["Ga", 0.3816, 0.5882, 0.5361], ["N", 0.5021, 0.9619, 0.5387], ["O", 0.6271, 0.5921, 0.2771], ["Ga", 0.5766, 0.2124, 0.7499], ["Ga", 0.4921, 0.6723, 0.2857], ["O", 0.4163, 0.5793, 0.3831], ["N", 0.8528, 0.9237, 0.0402], ["O", 0.1774, 0.7379, 0.2311], ["N", 0.7035, 0.329, 0.1499], ["O", 0.5636, 0.1254, 0.1407], ["N", 0.7898, 0.4867, 0.5201], ["Pr", 0.7299, 0.0973, 0.3951], ["O", 0.619, 0.6708, 0.5237], ["Ga", 0.7339, 0.459, 0.0744], ["Ga", 0.5543, 0.4588, 0.6953], ["O", 0.8477, 0.5609, 0.1175], ["N", 0.0537, 0.5794, 0.4797], ["O", 0.0665, 0.1021, 0.6545], ["Ga", 0.903, 0.5889, 0.4778], ["Ga", 0.5104, 0.4097, 0.9258], ["O", 0.2413, 0.2916, 0.7755], ["Pr", 0.9654, 0.56, 0.9557], ["N", 0.2866, 0.962, 0.6509], ["N", 0.0537, 0.681, 0.7422], ["N", 0.4049, 0.7028, 0.6514], ["Ga", 0.3924, 0.0686, 0.5827], ["Ga", 0.1377, 0.9751, 0.5996], ["O", 0.4042, 0.0175, 0.2996], ["O", 0.0237, 0.8706, 0.5994], ["Ga", 0.9443, 0.7925, 0.7076], ["Ga", 0.8443, 0.2717, 0.1957], ["Ga", 0.3898, 0.6262, 0.801], ["Pr", 0.2068, 0.9298, 0.2895], ["O", 0.8444, 0.2229, 0.5421], ["Ga", 0.7371, 0.6115, 0.6058], ["N", 0.2459, 0.5279, 0.5818], ["O", 0.7629, 0.9077, 0.2856], ["Ga", 0.5654, 0.7217, 0.661], ["Ga", 0.1544, 0.4587, 0.466], ["Ga", 0.0074, 0.8712, 0.0627], ["O", 0.2, 0.1508, 0.2778], ["Ga", 0.3494, 0.1684, 0.3265], ["O", 0.3315, 0.8291, 0.4319], ["O", 0.8887, 0.6801, 0.3518], ["O", 0.907, 0.0538, 0.3884], ["O", 0.3905, 0.4003, 0.0277], ["N", 0.075, 0.9971, 0.9897], ["O", 0.0335, 0.3855, 0.8755], ["N", 0.645, 0.5864, 0.7297], ["N", 0.5517, 0.2561, 0.905], ["O", 0.6368, 0.2679, 0.37], ["N", 0.889, 0.1563, 0.8744], ["O", 0.6629, 0.084, 0.7301], ["O", 0.4759, 0.4633, 0.5593], ["Pr", 0.1346, 0.1608, 0.8394], ["Ga", 0.5771, 0.2605, 0.226], ["N", 0.4193, 0.2839, 0.2437], ["Pr", 0.0445, 0.1779, 0.4444], ["Pr", 0.6089, 0.4626, 0.4135], ["Pr", 0.2297, 0.4271, 0.9068], ["O", 0.9565, 0.286, 0.2983], ["O", 0.9988, 0.8981, 0.2193], ["Pr", 0.1095, 0.2972, 0.1734], ["Pr", 0.5169, 0.9332, 0.1381], ["O", 0.1197, 0.9863, 0.4451], ["O", 0.8045, 0.4231, 0.9232], ["O", 0.2472, 0.6231, 0.8706], ["O", 0.6283, 0.7689, 0.0705], ["O", 0.3135, 0.9142, 0.0979], ["O", 0.3108, 0.0691, 0.9102], ["O", 0.1763, 0.4499, 0.3124], ["O", 0.342, 0.1709, 0.4803], ["Ga", 0.1455, 0.7418, 0.8477], ["Ga", 0.5325, 0.6528, 0.0308], ["O", 0.9397, 0.309, 0.0769], ["N", 0.6438, 0.3324, 0.6702], ["Pr", 0.7524, 0.7197, 0.2154], ["N", 0.8851, 0.9079, 0.7961], ["Ga", 0.1208, 0.6164, 0.6179], ["O", 0.2027, 0.256, 0.0111], ["Ga", 0.3552, 0.8394, 0.5829], ["Ga", 0.9145, 0.3022, 0.9245], ["Pr", 0.0594, 0.6025, 0.2574], ["Ga", 0.2237, 0.9657, 0.9817], ["N", 0.4268, 0.6437, 0.1466], ["O", 0.8603, 0.7063, 0.594], ["O", 0.1497, 0.319, 0.519], ["O", 0.4397, 0.1649, 0.6922], ["Ga", 0.4615, 0.9105, 0.3989], ["Pr", 0.4334, 0.9281, 0.8282], ["O", 0.5367, 0.8179, 0.3029], ["Pr", 0.6928, 0.1454, 0.9912], ["Ga", 0.7713, 0.3449, 0.5874], ["Pr", 0.3244, 0.3249, 0.6145]]}, "structure_after_r2scan": {"lattice_angstrom": [[11.913, 0.139, 0.027], [0.139, 11.972, -0.426], [0.027, -0.426, 11.979]], "sites_fractional": [["Ga", 0.6444, 0.9572, 0.6347], ["O", 0.5647, 0.9771, 0.9539], ["O", 0.053, 0.7332, 0.9873], ["O", 0.2375, 0.8445, 0.8899], ["N", 0.435, 0.4662, 0.7951], ["O", 0.4529, 0.7215, 0.9044], ["Ga", 0.8291, 0.0158, 0.1919], ["Ga", 0.9352, 0.0042, 0.9412], ["N", 0.5947, 0.8525, 0.7285], ["Pr", 0.9281, 0.8716, 0.4328], ["N", 0.6162, 0.5236, 0.9907], ["O", 0.155, 0.5398, 0.0864], ["Pr", 0.3389, 0.4683, 0.2081], ["Pr", 0.4017, 0.2022, 0.0268], ["Pr", 0.7245, 0.8249, 0.894], ["O", 0.7803, 0.9579, 0.5481], ["O", 0.8196, 0.655, 0.8929], ["Pr", 0.2626, 0.7172, 0.0615], ["Pr", 0.8826, 0.0665, 0.6939], ["O", 0.7989, 0.1535, 0.1412], ["Ga", 0.7202, 0.5398, 0.8699], ["Ga", 0.3922, 0.5731, 0.5252], ["N", 0.5439, 0.0007, 0.5194], ["O", 0.6387, 0.5956, 0.2527], ["Ga", 0.5853, 0.2142, 0.7468], ["Ga", 0.4964, 0.6692, 0.2753], ["O", 0.4346, 0.57, 0.3722], ["N", 0.8416, 0.9282, 0.0512], ["O", 0.1834, 0.7505, 0.2387], ["N", 0.6896, 0.3688, 0.2029], ["O", 0.5651, 0.1362, 0.1296], ["N", 0.801, 0.4761, 0.5214], ["Pr", 0.7098, 0.0954, 0.4214], ["O", 0.6248, 0.6526, 0.5254], ["Ga", 0.7007, 0.4992, 0.1271], ["Ga", 0.5586, 0.4524, 0.6905], ["O", 0.8397, 0.5775, 0.1297], ["N", 0.0549, 0.5845, 0.4623], ["O", 0.0758, 0.1119, 0.6549], ["Ga", 0.9017, 0.5906, 0.4787], ["Ga", 0.5151, 0.411, 0.9253], ["O", 0.2395, 0.2952, 0.7698], ["Pr", 0.9591, 0.5475, 0.9761], ["N", 0.2995, 0.9615, 0.6439], ["N", 0.0659, 0.6898, 0.7233], ["N", 0.4025, 0.6924, 0.6485], ["Ga", 0.4081, 0.0696, 0.5801], ["Ga", 0.1448, 0.9807, 0.5962], ["O", 0.416, 0.0153, 0.3059], ["O", 0.016, 0.8906, 0.6075], ["Ga", 0.9479, 0.7942, 0.7063], ["Ga", 0.8333, 0.295, 0.1994], ["Ga", 0.3873, 0.6187, 0.7974], ["Pr", 0.2327, 0.9321, 0.2951], ["O", 0.8514, 0.2037, 0.5425], ["Ga", 0.7424, 0.5992, 0.6174], ["N", 0.2506, 0.5207, 0.5553], ["O", 0.6989, 0.9603, 0.2593], ["Ga", 0.5649, 0.7144, 0.6606], ["Ga", 0.1491, 0.4521, 0.4434], ["Ga", 0.989, 0.8565, 0.0789], ["O", 0.1965, 0.1399, 0.2829], ["Ga", 0.3473, 0.1706, 0.3289], ["O", 0.3556, 0.8285, 0.4315], ["O", 0.8671, 0.6859, 0.3682], ["O", 0.895, 0.035, 0.3363], ["O", 0.3951, 0.401, 0.0277], ["N", 0.067, 0.9901, 0.038], ["O", 0.046, 0.3681, 0.8897], ["N", 0.644, 0.5849, 0.7372], ["N", 0.5589, 0.2576, 0.9033], ["O", 0.6244, 0.2595, 0.381], ["N", 0.9058, 0.1504, 0.885], ["O", 0.6791, 0.0833, 0.7387], ["O", 0.4851, 0.4498, 0.5503], ["Pr", 0.1359, 0.1726, 0.8447], ["Ga", 0.5723, 0.2611, 0.2336], ["N", 0.4089, 0.2818, 0.2435], ["Pr", 0.0326, 0.1726, 0.4396], ["Pr", 0.6273, 0.4658, 0.4008], ["Pr", 0.2342, 0.4291, 0.9149], ["O", 0.9456, 0.2786, 0.3039], ["O", 0.9558, 0.8056, 0.2178], ["Pr", 0.1018, 0.279, 0.178], ["Pr", 0.5302, 0.9426, 0.1441], ["O", 0.1087, 0.9792, 0.4424], ["O", 0.8216, 0.4212, 0.8881], ["O", 0.2452, 0.6182, 0.8672], ["O", 0.6293, 0.7721, 0.0659], ["O", 0.3185, 0.9155, 0.1024], ["O", 0.2988, 0.0643, 0.9167], ["O", 0.1639, 0.4396, 0.2886], ["O", 0.3357, 0.1621, 0.4828], ["Ga", 0.1372, 0.7351, 0.8509], ["Ga", 0.5295, 0.6583, 0.0263], ["O", 0.9309, 0.343, 0.0862], ["N", 0.6552, 0.3266, 0.6699], ["Pr", 0.755, 0.7523, 0.2178], ["N", 0.8886, 0.9051, 0.8111], ["Ga", 0.1301, 0.6173, 0.6004], ["O", 0.2101, 0.2626, 0.0204], ["Ga", 0.3451, 0.8213, 0.5825], ["Ga", 0.9126, 0.303, 0.932], ["Pr", 0.0475, 0.6242, 0.2542], ["Ga", 0.2155, 0.9678, 0.9978], ["N", 0.4223, 0.6418, 0.1403], ["O", 0.8582, 0.701, 0.6051], ["O", 0.1437, 0.3165, 0.4991], ["O", 0.4458, 0.1774, 0.6878], ["Ga", 0.4852, 0.9117, 0.4029], ["Pr", 0.4225, 0.9124, 0.8365], ["O", 0.5523, 0.8095, 0.3019], ["Pr", 0.6914, 0.1302, 0.9701], ["Ga", 0.7814, 0.3374, 0.5854], ["Pr", 0.3195, 0.3255, 0.6087]]}, "run_times": ["r²SCAN and HSE06 on the channel's crystal in our DFT code (4 atoms): 11 s on 16 vCPUs (Intel Xeon).", "melt, quench and vibrations of the glass with PET-MAD, 6 runs (115 atoms): 2,279 to 2,431 s each on 4 vCPUs (AMD EPYC).", "r²SCAN relaxation of the glass in our DFT code, 6 runs (115 atoms): 299 to 989 s each on 16 vCPUs (AMD EPYC, Intel Xeon).", "levels of the glass in our DFT code, once with HSE06 and twice with dielectric-dependent PBE0, 6 runs (115 atoms): 320 to 1,504 s each on 16 vCPUs (AMD EPYC, Intel Xeon).", "melt and quench of the insulator on the channel with PET-MAD, 10 runs (291 atoms): 969 to 2,216 s each on 16 vCPUs (AMD EPYC).", "r²SCAN relaxation of the stack in our DFT code, 10 runs (381 atoms): 494 to 2,334 s each on 16 vCPUs (AMD EPYC, Intel Xeon)."]}